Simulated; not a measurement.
{"property": "how strain changes a point defect's energies", "host": "orthorhombic NiSi", "formula": "NiSi", "defect": "Ti on a site of Ni", "symbol": "Ti_Ni", "method": "Plane-wave PAW DFT, in a supercell of 96 sites with 4×4×4 k-points, Methfessel–Paxton smearing of 0.2 eV and the defect's own symmetry, at 0 K and without vibrations, dispersion or spin–orbit coupling. It started on that site and was rattled and relaxed, and no other site was searched. PBEsol relaxed the atoms to 0.005 eV/Å without strain, and to 0.01 at each strain of the series. r²SCAN and RPBE each moved the atoms again, without strain. Each method has its own lattice and elastic constants, and its cutoff's middle is 390 eV in PBEsol, 570 eV in r²SCAN and 390 eV in RPBE. Each relaxed cell was searched for lower electronic states of that symmetry. A strained one starts from the unstrained structure and magnetic order, so another form may come lower under strain. Dipoles come from the stress less the perfect supercell's, averaged over the defect's own symmetry.", "known_error": "On about 4×4×4 k-points the main method (PBEsol, or RPBE in Fe, Co and Ni) missed 63 measured volumes of solutes and vacancies in elemental metals by just over 25% of their mean size on average, with every clear sign right, which narrowly fails a mark that was set beforehand. It was worst in iron and for both vacancies that were checked, whose contractions came out about twice the measured ones. No compound was checked. The series' departures from straight lines depend on the k-mesh, and are unsure.", "definitions": "Strain and stress are positive in tension. The conventional cell's a lies along x and its b in the plane of x and y, and tensors are listed as xx, yy, zz, yz, xz and xy. The elastic dipole is minus the formation energy's slope in the strain, with the atoms' chemical potentials fixed. The relaxation volume is that energy's slope in the pressure, where 1 Å³ is 6.24 meV/GPa. It's the crystal's change of volume at a fixed number of sites. An atom's listed neighbours are only its nearest, and may leave out bonds that are over about a tenth longer. Under biaxial strain the crystal is a film on the named plane with a free face, and under uniaxial stress a bar along the named direction with free sides, both by linear elasticity.", "notes": ["In this host the slopes under biaxial strain or uniaxial stress depend on the k-mesh, and are rough. In four repeats on a finer k-mesh in this host, a slope under biaxial strain or uniaxial stress moved by 12 to 43% of its record's largest."], "host_crystal": {"space_group": "Pnma", "a_b_c_Å": {"PBEsol": [5.099, 3.359, 5.511], "r²SCAN": [5.111, 3.345, 5.568], "RPBE": [5.213, 3.378, 5.667]}, "volume_per_atom_Å3": {"PBEsol": 11.8, "r²SCAN": 11.9, "RPBE": 12.48}, "bulk_modulus_GPa": {"PBEsol": 182, "r²SCAN": 179, "RPBE": 156}, "elastic_constants_in_PBEsol_GPa": {"C11": 294, "C12": 178, "C13": 100, "C22": 244, "C23": 165, "C33": 246, "C44": 119, "C55": 142, "C66": 141}}, "structure_in_PBEsol": {"point_group_within_0.04_Å": "m", "in_words": "One Ti has 6 Si at 2.40 to 2.53 Å and 3 Ni at 2.56 to 2.61 Å, and lies 0.24 Å from a site of Ni, which in the perfect crystal has 6 neighbours at a mean 2.33 Å.", "nearest_atoms_Å": ["Ti 0.00 0.00 0.00", "Si -1.93 0.00 -1.44", "Si 1.59 1.84 -0.40", "Si 1.59 -1.84 -0.40", "Si -1.10 -1.64 1.52", "Si -1.10 1.64 1.52", "Si 0.71 0.00 2.43", "Ni 2.42 0.00 0.84", "Ni -0.22 1.76 -1.92", "Ni -0.22 -1.76 -1.92"]}, "Bader_charges_and_volumes_in_PBEsol": "Ti +1.10 e and 9.6 Å³; the perfect host's Ni -0.57 e and 12.2 Å³; the perfect host's Si +0.57 e and 11.4 Å³", "elastic_dipole_eV": {"PBEsol": [9.1, 8.9, 10.4, 0.0, 0.9, 0.0], "r²SCAN": [9.6, 9.1, 11.7, 0.0, 0.5, 0.0], "RPBE": [8.2, 7.6, 10.5, 0.0, 0.6, 0.0]}, "relaxation_volume_Å3": {"PBEsol": 8.6, "r²SCAN": 9.4, "RPBE": 9.3}, "slopes_of_the_formation_energy": {"meV_per_%_of_biaxial_strain": {"(0 0 1)": {"PBEsol": -68, "r²SCAN": -71, "RPBE": -54}}, "meV_per_%_of_strain_under_uniaxial_stress": {"[1 0 0]": {"PBEsol": -32, "r²SCAN": -36, "RPBE": -32}}}, "agreement_of_the_methods": "Each of the defect's volumes and slopes has 3 methods. Of the 3 that aren't close to zero, they agree on every sign, and their range is a median 11% of the largest size.", "series_in_PBEsol": {"hydrostatic_pressure": {"volume_change_%": [-1.5, 0.0, 1.5], "pressure_GPa": [2.82, 0.0, -2.63], "defect": {"change_in_formation_energy_meV": [147, 0, -144], "mean_distance_from_Ti_to_its_6_nearest_Si_Å": [2.463, 2.474, 2.485]}}, "biaxial_strain_on_(0 0 1)": {"strain_%": [-2.0, -1.0, 0.0, 1.0, 2.0], "stress_GPa": [-6.68, -3.2, 0.0, 2.91, 5.59], "volume_change_per_unit_strain": 0.92, "defect": {"change_in_formation_energy_meV": [98, 58, 0, -76, -158], "mean_distance_from_Ti_to_its_6_nearest_Si_Å": [2.452, 2.463, 2.474, 2.485, 2.497]}}, "uniaxial_stress_along_[1 0 0]": {"strain_%": [-1.0, 0.0, 1.0], "stress_GPa": [-1.74, 0.0, 1.46], "volume_change_per_unit_strain": 0.32, "defect": {"change_in_formation_energy_meV": [34, 0, -35], "mean_distance_from_Ti_to_its_6_nearest_Si_Å": [2.474, 2.474, 2.474]}}}, "run_times": ["PBEsol relaxation, in the DFT code (96 atoms): 19 s on 32 vCPUs (AMD EPYC).", "PBEsol relaxation and search for lower states of the perfect supercell, in the DFT code (96 atoms): 40 s on 32 vCPUs (AMD EPYC).", "PBEsol relaxation and search for lower states, in the DFT code (96 atoms): 246 s on 32 vCPUs (AMD EPYC).", "PBEsol relaxations and searches for lower states under strain of the perfect supercell, in the DFT code, 3 runs (96 atoms): 86 to 167 s each on 32 vCPUs (AMD EPYC).", "PBEsol relaxations and searches for lower states under strain, in the DFT code, 3 runs (96 atoms): 351 to 735 s each on 32 vCPUs (AMD EPYC).", "r²SCAN relaxation and search for lower states of the perfect supercell, in the DFT code (96 atoms): 93 s on 32 vCPUs (AMD EPYC).", "r²SCAN relaxation and search for lower states, in the DFT code (96 atoms): 394 s on 32 vCPUs (AMD EPYC).", "RPBE relaxation and search for lower states of the perfect supercell, in the DFT code (96 atoms): 44 s on 32 vCPUs (AMD EPYC).", "RPBE relaxation and search for lower states, in the DFT code (96 atoms): 184 s on 32 vCPUs (AMD EPYC)."]}